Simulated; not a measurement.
{"formula": "LiTi2O4", "space_group": "C2/m", "property": "band gap", "method": {"name": "HSE06, without phonons or spin–orbit coupling", "program": "dft", "known_error": "In our tests on seven magnetic oxides of Ti or V, HSE06's gap was 0.9 to 2.2 eV wider than the measured one."}, "notes": ["Whether the gap is direct is judged in the zone of the magnetic cell, which is twice as large as the crystal's primitive cell and folds its bands.", "HSE06 can hold up moments and open a false gap in a compound that is really a metal, as many with one d electron or a mixed valence are.", "The remaining notes are on the crystal's structure and ground state.", "r²SCAN+U can choose the wrong magnetic order, or give one to a crystal that really has none.", "A U can give moments to a compound with one d electron that really has none, as it does the metal SrVO₃, and VO₂, whose ions really pair."], "caution": "The crystal's structure or ground state is in some doubt; see the notes after the results.", "values": {"band_gap_eV": 1.46, "gap_type": "indirect", "least_direct_gap_eV": 1.51, "sizes_of_the_largest_moments_within_atomic_spheres_μB": {"Ti": 0.5}}, "structure": {"cell": {"a": 12.029, "b": 4.004, "c": 6.531, "beta": 106.14}, "sites": [["Li", "4i", 0.0609, 0, 0.3549], ["Ti", "4i", 0.2877, 0, 0.7138], ["Ti", "4i", 0.3912, 0, 0.2906], ["O", "4i", 0.1118, 0, 0.6736], ["O", "4i", 0.234, 0, 0.3528], ["O", "4i", 0.352, 0, 1.004], ["O", "4i", 0.4423, 0, 0.6419]], "relaxed_in": "r²SCAN+U (U = 1.4 eV on Ti)", "starting_structure": "a calculated one from the Materials Project"}, "ground_state": {"method": "r²SCAN+U", "program": "dft", "energy_above_hull_meV_per_atom": 39, "band_gap_eV": 0.83, "magnetic_order": "antiferromagnetic"}, "notes_on_the_results": {"notes": ["The remaining notes are on the crystal's structure and ground state.", "Another structure of this formula, one from the Materials Project in space group Imma, lies 39 meV per atom below the crystal."]}, "run_times": {"this_property": ["HSE06 single point with band energies (28 atoms, 36 k-points, bands at 11 k-points, spin-polarised): 78 s on 16 vCPUs (AMD EPYC)."]}}